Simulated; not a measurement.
{"formula": "Ta4Rh5Zn", "space_group": "P4/mmm", "property": "electric field gradients and quadrupole couplings", "method": {"name": "r²SCAN", "program": "dft", "known_error": "In our tests on 74 crystals, 83 quadrupole couplings of various elements lay typically 10% from the measured ones, and within 25% four times in five, though small ones can be far off."}, "notes": ["The gradients are for atoms at rest. Vzz is the tensor's principal value of largest size. A coupling is the size of eQVzz/h, for the isotope's tabulated quadrupole moment Q (Stone, IAEA, INDC(NDS)-0833, 2021). A site's number counts its element's sites in the structure's order.", "Spin–orbit coupling is left out, which can move the gradients at and beside Ta. In our tests it moved some heavy elements' by next to nothing, and Bi's in Bi₂Se₃ by over half."], "caution": "Some of these results are doubtful; see the notes after them.", "structure": {"cell": {"a": 2.886, "c": 18.23}, "sites": [["Ta", "2g", 0, 0, 0.1037], ["Ta", "2g", 0, 0, 0.3118], ["Rh", "1c", 0.5, 0.5, 0], ["Rh", "2h", 0.5, 0.5, 0.2078], ["Rh", "2h", 0.5, 0.5, 0.4103], ["Zn", "1b", 0, 0, 0.5]], "relaxed_in": "r²SCAN", "starting_structure": "a calculated one from the Alexandria database"}, "values": {"sites": {"Ta1": {"Vzz_1e21_V_per_m2": 1.38, "asymmetry": 0.0, "isotope": "181Ta", "quadrupole_coupling_size_MHz": 106, "highest_NQR_line_MHz": 22.7}, "Ta2": {"Vzz_1e21_V_per_m2": 1.43, "asymmetry": 0.0, "isotope": "181Ta", "quadrupole_coupling_size_MHz": 110, "highest_NQR_line_MHz": 23.5}, "Rh1": {"Vzz_1e21_V_per_m2": 0.29, "asymmetry": 0.0}, "Rh2": {"Vzz_1e21_V_per_m2": 1.25, "asymmetry": 0.0}, "Rh3": {"Vzz_1e21_V_per_m2": 2.86, "asymmetry": 0.0}, "Zn": {"Vzz_1e21_V_per_m2": 0.04, "asymmetry": 0.0, "Vzz_axis": "along c", "isotope": "67Zn", "quadrupole_coupling_size_MHz": 0.125, "highest_NQR_line_MHz": 0.038}}}, "ground_state": {"method": "r²SCAN", "program": "dft", "energy_above_hull_meV_per_atom": 63, "magnetic_order": "none"}, "notes_on_the_results": {"notes": ["At Zn, a coarser mesh of k-points changes the gradient by 55%.", "At Ta1, Ta2, Rh1, Rh2 and Rh3, a coarser mesh of k-points may change the gradient by up to a quarter, or by 0.04 × 10²¹ V/m² where it is small."]}, "run_times": {"this_property": ["r²SCAN single point with electric field gradients, 2 runs (10 atoms): 12 s (1,296 k-points) and 20 s (2,646 k-points) on 16 vCPUs (AMD EPYC)."]}}